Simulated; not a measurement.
{"formula": "ZrRhAu2", "space_group": "I4/mmm", "property": "orbital make-up of the electronic states", "method": {"name": "r²SCAN, with Löwdin's projections of the states", "program": "our DFT code", "known_error": "In our tests on 61 crystals, our DFT code and VASP agreed within 0.05 eV on a centre and 1 point on a share nine times in ten, but another choice of orbitals often changes a share by 10 to 60% of itself, and typically moves a centre by 0.1 eV, or by 0.3 for an early metal's d and 0.7 for a metal's p."}, "notes": ["Our DFT code projects the states on free atoms' orbitals, made orthogonal by Löwdin's method, and our own script averages over energy, so counts and shares are approximate.", "A shell's centre is the mean energy of the middle 80% of its filled states, over all its element's atoms, and its marks are the means around their 10% and 90% points. Its count includes its share of the bonds, so a formally empty shell has one too.", "Energies are from the Fermi level, and states are counted down to −12 eV, or −17 for Zr 4d. A shell may have gaps between its marks, so its centre is a mean and needn't be a level. Weight in a distant band can pull a mark far out, and the centre too.", "Densities of states are of both spins, and are converged to about 5%, except beside narrow peaks and in dips. Those at the Fermi level are averaged over about 0.1 eV, so beside a steep edge they take in its tail.", "The rest of the states lies in shells that aren't named, such as most elements' outer s, or in no orbital, as between the atoms. Most metals' empty p shells aren't projected on, so their neighbours' counts and shares take in part of that weight.", "These states are calculated without spin–orbit coupling, which would split Au 5d."], "values": {"filled_shells": {"Zr 4d": {"electrons_per_atom": 3.0, "centre_eV": -3.43, "lower_mark_eV": -6.6, "upper_mark_eV": -0.9}, "Rh 4d": {"electrons_per_atom": 8.5, "centre_eV": -2.58, "lower_mark_eV": -5.0, "upper_mark_eV": -1.3}, "Au 5d": {"electrons_per_atom": 9.6, "centre_eV": -5.44, "lower_mark_eV": -7.0, "upper_mark_eV": -3.2}}, "states_at_the_fermi_level_per_eV_per_atom": 0.29, "mean_states_per_eV_per_atom_in_ranges_from_the_fermi_level": {"−1.5 to 0 eV": 0.46, "−0.3 to 0 eV": 0.25, "0 to 0.3 eV": 0.41, "0 to 1.5 eV": 0.56}, "shares_at_the_fermi_level_percent": {"Zr 4d": 36, "Rh 4d": 19, "Au 5d": 10, "the rest": 34}, "states_at_the_fermi_level_per_eV_per_atom_of_its_element": {"Zr 4d": 0.42, "Rh 4d": 0.22, "Au 5d": 0.057}}, "structure": {"cell": {"a": 3.903, "c": 8.92}, "sites": [["Zr", "2a", 0, 0, 0], ["Rh", "2b", 0, 0, 0.5], ["Au", "4d", 0, 0.5, 0.25]], "relaxed_in": "r²SCAN", "starting_structure": "a calculated one from the Alexandria database"}, "ground_state": {"method": "r²SCAN", "program": "our DFT code", "energy_above_hull_meV_per_atom": 5, "magnetic_order": "none"}, "notes_on_the_results": {"notes": ["Within 1.5 eV of the Fermi level the density of states, per eV and atom and averaged over about 0.1 eV, is highest (1.38) at −1.40 eV. Within 1.5 eV of the Fermi level it is lowest (0.22) at −0.75 eV."]}, "run_times": {"this_property": ["Our DFT code, r²SCAN single point with density of states (4 atoms, 10×10×10 k-mesh, 18×18×18 k-mesh for the density of states): 11 s on 4 vCPUs (AMD EPYC)."]}}